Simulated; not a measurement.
{"formula": "PrGaO3", "space_group": "Pnma", "property": "elastic stiffness", "method": {"name": "r²SCAN, from the stresses under strains of about 1% with the atoms relaxed, at 0 K", "program": "our DFT code", "known_error": "In our tests of r²SCAN on semiconductors and insulators without moments, the bulk modulus was typically 6% from the measured one (167 crystals), and the shear modulus 4%, mostly too high (57)."}, "notes": ["The constants are the independent ones, in Voigt's notation, with x along a and y in the plane of a and b.", "The first three moduli are a polycrystal's, as Hill's means of Reuss's and Voigt's bounds, and they give the sound speeds and the Debye temperature. The hydrostatic bulk modulus is a single crystal's, in the limit of zero pressure. The minimum conductivity is Cahill's estimate of what vibrations alone would carry in the same solid fully disordered, at high temperature, and isn't the crystal's.", "An elastically stable crystal can still have unstable vibrations.", "With 4f held in the core, any softening from those electrons' order or their response to a strain is left out. In our tests on 19 such crystals of trivalent lanthanides, eight of them elements, the bulk modulus was typically 4% from the measured one.", "The remaining notes are on the crystal's structure and ground state.", "Pr is calculated as trivalent, with its 4f electrons held in the core, so their moment and levels are left out. Its PAW file is pslibrary's, regenerated with an added f projector that was set by agreement with VASP.", "Pr's filled 4f level can really lie above the anions' bands, and narrow the gap greatly.", "The gap in r²SCAN is usually too narrow, unless a real 4f level lies inside it."], "caution": "The crystal's structure or ground state is in some doubt; see the notes after the results.", "structure": {"cell": {"a": 5.505, "b": 7.757, "c": 5.477}, "sites": [["Pr", "4c", 0.0358, 0.25, 0.4913], ["Ga", "4a", 0, 0, 0], ["O", "4c", 0.4863, 0.25, 0.5746], ["O", "8d", 0.2178, 0.5403, 0.7187]], "relaxed_in": "r²SCAN", "starting_structure": "a calculated one from the Materials Project"}, "values": {"bulk_modulus_GPa": 183, "shear_modulus_GPa": 89.7, "young_modulus_GPa": 231, "poisson_ratio": 0.29, "elastically_stable": true, "elastic_constants_GPa": {"C11": 253, "C12": 116, "C13": 128, "C22": 289, "C23": 150, "C33": 331, "C44": 107, "C55": 78.0, "C66": 111}, "density_g_per_cm3": 7.34, "hydrostatic_bulk_modulus_GPa": 180, "bulk_modulus_bounds_GPa": [180, 185], "shear_modulus_bounds_GPa": [88.4, 91.1], "universal_anisotropy_index": 0.18, "bulk_over_shear_modulus": 2.04, "young_moduli_along_x_y_z_GPa": [188, 205, 231], "linear_compressibilities_along_x_y_z_per_TPa": [2.5, 1.82, 1.23], "longitudinal_sound_speed_km_per_s": 6.41, "transverse_sound_speed_km_per_s": 3.5, "mean_sound_speed_km_per_s": 3.9, "debye_temperature_K": 511, "minimum_lattice_thermal_conductivity_W_per_m_K": 1.4}, "measured": ["Measured: density 7.399 g/cm³ (perovskite, from unit-cell volume)."], "ground_state": {"method": "r²SCAN", "program": "our DFT code", "energy_above_hull_meV_per_atom": 0, "magnetic_order_without_4f_moments": "none"}, "notes_on_the_results": {"notes": ["The remaining notes are on the crystal's structure and ground state.", "Only estimates put some other structures of this formula higher, so one may still be lower. They rest partly on a stored DFT result in VASP's r²SCAN, shifted by a fit to the scale of our DFT code's r²SCAN, and partly on structures that a learned potential relaxed, and DFT didn't."]}, "run_times": {"this_property": ["Our DFT code, r²SCAN relaxation in a fixed cell for the elastic constants, 4 runs (20 atoms, 90 k-points): from 2.6 min (4 steps) to 2.8 min (5 steps) on 4 vCPUs (Intel Xeon), summing to 11 min.", "Our DFT code, r²SCAN relaxation in a fixed cell for the elastic constants, 3 runs (20 atoms, 90 k-points): from 12 s (3 steps) to 43 s (5 steps) on 16 vCPUs (Intel Xeon), summing to 92 s.", "Together these used 68 vCPU-minutes."]}}